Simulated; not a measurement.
{"formula": "Pd25Ge9", "space_group": "P-3", "property": "surface energy and work function", "of": {"face": "(1 0 -1 0)", "terminations": ["2 Pd, with Pd3Ge3 at 0.46 Å beneath it as cut", "Pd, with Pd at 1.14 Å and Pd at 1.38 Å beneath it as cut"]}, "method": {"name": "r²SCAN on a slab", "program": "dft", "known_error": "In our r²SCAN tests, work functions were 0.2 eV too low on average and up to 0.7 (37 faces of 16 crystals), and five elements' mean surface energies within 21% of measurement; compounds' are untested."}, "notes": ["The surface stress is rough: in our test on one face of a metal, it went from 0.8 to 1.9 N/m with the mesh and the thickness.", "The cut parts a slightly buckled plane of atoms, and a face that ends in the whole plane can have very different values.", "The slab's two sides differ, so its energy and stress are their means, and any pair of numbers is in the order of the terminations.", "The slab is bare and stoichiometric. A learned potential (PET-OMat) chose its cut and starting positions, from which r²SCAN relaxed it, with its middle held. A reconstruction may have been missed, and no other thickness was tried."], "structure": {"cell": {"a": 7.418, "c": 10.612}, "sites": [["Pd", "1a", 0, 0, 0], ["Pd", "2c", 0, 0, 0.2511], ["Pd", "2d", "1/3", "2/3", 0.1061], ["Pd", "2d", "1/3", "2/3", 0.7445], ["Pd", "6g", 0.072, 0.3434, 0.5812], ["Pd", "6g", 0.0704, 0.6924, 0.9307], ["Pd", "6g", 0.0932, 0.4195, 0.3147], ["Ge", "1b", 0, 0, 0.5], ["Ge", "2d", "1/3", "2/3", 0.4812], ["Ge", "6g", 0.0081, 0.665, 0.1777]], "relaxed_in": "r²SCAN", "starting_structure": "a calculated one from the Materials Project", "slab": {"atoms": 68, "thickness_A": 12.8, "surface_cell": {"a": 7.42, "b": 10.61, "gamma": 90.0}}}, "values": {"mean_surface_energy_J_per_m2": 1.41, "work_function_eV": [4.74, 4.65], "mean_tensile_surface_stress_averaged_over_directions_N_per_m": 2.2, "outer_atoms_move_out_from_slab_middle_A": [{"Pd": {"least": -0.2, "greatest": -0.1}}, {"Pd": -0.27}]}, "ground_state": {"method": "r²SCAN", "program": "dft", "energy_above_hull_meV_per_atom": 15, "magnetic_order": "none"}, "notes_on_the_results": {"notes": ["The cut breaks 30.5 Pd–Pd (2.69 to 2.97 Å) and 17.8 Pd–Ge (2.45 to 3.11 Å) bonds per nm², besides 2.5 Pd–Ge (3.14 Å) contacts, for the two new faces together.", "Another cut of this face gives 1.37 J/m², as the mean of its two sides.", "Another cut of this face gives 1.43 J/m²."]}, "run_times": {"this_property": ["The learned potential PET-OMat, first guess at the structure, which DFT may not use (34 atoms): 11 s on 4 vCPUs (Intel Xeon).", "The learned potential PET-OMat, screening and relaxations of candidate slabs, 3 runs (at most 112 atoms): from 59 s (1 face) to 7.6 min (9 faces) on 16 vCPUs, summing to 11 min.", "r²SCAN relaxation in a fixed cell, 7 runs (cell with vacuum): from 34 s (34 atoms, 25 k-points, 5 steps) to 6.9 min (68 atoms, 20 k-points, 5 steps) on 16 vCPUs, summing to 22 min.", "r²SCAN single point, 11 runs: from 44 s (34 atoms, 64 k-points, cell with vacuum) to 9.0 min (68 atoms, 280 k-points) on 16 vCPUs, summing to 43 min.", "Together these used 20 vCPU-hours.", "These runs were for 7 cuts of its faces together."]}}